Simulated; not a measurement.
{"material": "amorphous Al₂Si₂O₇ on Si", "family": "amorphous insulators on silicon, germanium and other cubic channels", "design": {"channel": "Si", "host": "Si", "guest": "Al", "share": 0.5, "nitrogen": 0}, "what": "one periodic stack of amorphous Al₂Si₂O₇ and Si(001), with two interfaces", "formula": "Al24O100Si112", "method": "A stack is periodic, with two abrupt interfaces on Si(001), and has no native oxide, interlayer, hydrogen or fixed charge. The insulator has just enough extra anions to take the electrons of the faces' cut bonds. The insulator was melted and quenched between the faces by the learned potential PET-MAD, with every mass set to 25 u, under restraints that keep the channel whole, its back bonds free of anions, the anions apart and the film unpolarised. Then r²SCAN relaxed it for up to about eight steps at one k-point, with the channel's inner planes held, and lined up the two sides by the potentials at their atoms. The insulator's edges are medians over 6 cells of the glass alone, which PET-MAD quenched and r²SCAN relaxed. They are from PBE0 with 1/ε∞ of exact exchange, in one snapshot of PET-MAD's zero-point and 300 K vibrations. The channel's edges are HSE06's at r²SCAN's lattice, with the valence edge raised as spin–orbit coupling raises r²SCAN's. The code is our DFT code, but for the channel's lattice and spin–orbit shift and the glass's ε∞, which are VASP's.", "check_against_measurements": {"summary": "This method failed its check, against internal photoemission from one group on 12 channels and photoemission from seven groups on silicon. Between channels, a change in the insulator's conduction edge over the channel's valence edge was 0.68 eV off (root mean square), where 0.5 was allowed and predicting no change gives 0.70. A change of insulator was 0.69 eV off for electrons, against 0.64, and 0.87 for holes, against 0.92. Without silica, both were about twice as far off as predicting no change. Against internal photoemission, the conduction edges of insulators other than silica lay 0.5 eV too low on silicon, on average, and 0.5 eV too high on germanium. Barriers for holes were 0.7 eV too high on average, and Al₂O₃'s and HfO₂'s on silicon 0.9 to 2.3 eV too high. Nine of the alloy channels weren't compared, SiGe among them. The channel's gap, which the barrier for electrons subtracts, is unchecked, as are the density, the permittivity and the bonds.", "properties": {}}, "caveats": ["The potential feels no long-range field, and it sets where the ions near the interface end up, and so the interface's dipole. Melting eight pairs again in r²SCAN moved their mean barriers by up to 0.7 eV, and the standard errors leave that out.", "A stack has a gap if r²SCAN gives it over 0.3 eV at its one k-point. The others are averaged in, and the mean is unsound if they are the majority.", "By our own rule, a cell is partly crystallised if its cations' strongest Bragg peak is over half a perfect crystal's. Glassy ones have 0.15 to 0.4 of it, and some lie between.", "The hybrid's gaps of these glasses can miss those of real films by about 2 eV either way. Silica's is 9.9 eV against a measured 8.9 (Afanas'ev and Stesmans, 2000)."], "against_photoemission": "This very pair wasn't compared. In the check's Al₂O₃ on Si, the insulator's conduction edge over the channel's valence edge is 1.37 eV below the median of 4 series of measurements (whose values span 0.6 eV), and the barrier for holes is 1.87 eV above the median of 6 series of measurements (whose values span 1.0 eV). In the check's Al₂Hf₂O₇ on Si, the insulator's conduction edge over the channel's valence edge is 0.76 eV below one group's measured value, and the barrier for holes is 1.77 eV above one group's measured value. In the check's AlLaO₃ on Si, the insulator's conduction edge over the channel's valence edge is within 0.1 eV of one group's measured value, and the barrier for holes is 0.36 eV above what follows from that group's gap of the insulator. In the check's Si₀.₆Hf₀.₄O₂ on Si, the insulator's conduction edge over the channel's valence edge is 0.28 eV above one group's measured value, and the barrier for holes is 1.22 eV above one group's measured value. In the check's SiO₂ on Si, the insulator's conduction edge over the channel's valence edge is 0.11 eV below the median of 3 series of measurements (whose values span 0.2 eV), and the barrier for holes is 1.13 eV above the median of 5 series of measurements (whose values span 0.5 eV). This design may miss by another amount.", "this_stack": {"electron_barrier_ev": 0.879, "hole_barrier_ev": 6.559, "r2scan_gap_at_one_k_point_ev": 0.888}, "mean_of_all_stacks": {"electron_barrier_ev": 2.239, "hole_barrier_ev": 5.199, "percent_with_a_gap": 80.0}, "partly_crystallised": false, "strongest_bragg_peak_of_the_cations": 0.258, "mean_atom_of_the_channel_faces": {"bonds_to_insulator_anions": 2.0, "bonds_to_insulator_cations": 0.0, "bonds_along_the_face": 0.0, "share_with_under_four_bonds": 0.0}, "largest_force_left_ev_angstrom": 0.103, "quench_ps": 13.8, "structure_from_learned_potential": {"lattice_angstrom": [[10.88, 0.0, 0.0], [0.0, 10.88, 0.0], [0.0, 0.0, 32.838]], "sites_fractional": [["Si", 0.9676, 0.9756, 0.4117], ["Si", 0.2755, 0.2544, 0.4189], ["Si", 0.9698, 0.4815, 0.4131], ["Si", 0.2711, 0.7573, 0.4232], ["Si", 0.4692, 0.9826, 0.422], ["Si", 0.7802, 0.2615, 0.4117], ["Si", 0.4704, 0.4723, 0.4136], ["Si", 0.7781, 0.7558, 0.4094], ["Si", 0.1264, 0.3684, 0.3781], ["Si", 0.3751, 0.1187, 0.3742], ["Si", 0.1264, 0.8665, 0.378], ["Si", 0.3687, 0.6225, 0.3747], ["Si", 0.6235, 0.3685, 0.375], ["Si", 0.8746, 0.1194, 0.3683], ["Si", 0.618, 0.8726, 0.3783], ["Si", 0.8777, 0.6184, 0.367], ["Si", 0.0045, 0.2501, 0.3317], ["Si", 0.2458, 0.9958, 0.3335], ["Si", 0.0061, 0.75, 0.3311], ["Si", 0.2434, 0.4974, 0.3332], ["Si", 0.4999, 0.2449, 0.3323], ["Si", 0.7398, 0.9951, 0.3318], ["Si", 0.4983, 0.7479, 0.3335], ["Si", 0.7426, 0.4951, 0.3307], ["Si", 0.125, 0.125, 0.2899], ["Si", 0.375, 0.375, 0.2899], ["Si", 0.125, 0.625, 0.2899], ["Si", 0.375, 0.875, 0.2899], ["Si", 0.625, 0.125, 0.2899], ["Si", 0.875, 0.375, 0.2899], ["Si", 0.625, 0.625, 0.2899], ["Si", 0.875, 0.875, 0.2899], ["Si", 0.0, 0.0, 0.2485], ["Si", 0.25, 0.25, 0.2485], ["Si", 0.0, 0.5, 0.2485], ["Si", 0.25, 0.75, 0.2485], ["Si", 0.5, 0.0, 0.2485], ["Si", 0.75, 0.25, 0.2485], ["Si", 0.5, 0.5, 0.2485], ["Si", 0.75, 0.75, 0.2485], ["Si", 0.125, 0.375, 0.2071], ["Si", 0.375, 0.125, 0.2071], ["Si", 0.125, 0.875, 0.2071], ["Si", 0.375, 0.625, 0.2071], ["Si", 0.625, 0.375, 0.2071], ["Si", 0.875, 0.125, 0.2071], ["Si", 0.625, 0.875, 0.2071], ["Si", 0.875, 0.625, 0.2071], ["Si", 0.0, 0.25, 0.1657], ["Si", 0.25, 0.0, 0.1657], ["Si", 0.0, 0.75, 0.1657], ["Si", 0.25, 0.5, 0.1657], ["Si", 0.5, 0.25, 0.1657], ["Si", 0.75, 0.0, 0.1657], ["Si", 0.5, 0.75, 0.1657], ["Si", 0.75, 0.5, 0.1657], ["Si", 0.125, 0.125, 0.1242], ["Si", 0.375, 0.375, 0.1242], ["Si", 0.125, 0.625, 0.1242], ["Si", 0.375, 0.875, 0.1242], ["Si", 0.625, 0.125, 0.1242], ["Si", 0.875, 0.375, 0.1242], ["Si", 0.625, 0.625, 0.1242], ["Si", 0.875, 0.875, 0.1242], ["Si", 0.0062, 0.0001, 0.0825], ["Si", 0.2501, 0.2511, 0.081], ["Si", 0.9938, 0.512, 0.0809], ["Si", 0.2508, 0.7438, 0.0792], ["Si", 0.493, 0.0082, 0.0851], ["Si", 0.7513, 0.2529, 0.0843], ["Si", 0.5021, 0.4994, 0.0813], ["Si", 0.7468, 0.7493, 0.0839], ["Si", 0.1289, 0.3892, 0.0422], ["Si", 0.3823, 0.1282, 0.0385], ["Si", 0.1195, 0.8714, 0.038], ["Si", 0.3881, 0.6229, 0.0356], ["Si", 0.6289, 0.3715, 0.0407], ["Si", 0.8846, 0.1371, 0.0442], ["Si", 0.6209, 0.8825, 0.0481], ["Si", 0.8612, 0.6383, 0.0361], ["Si", 0.9682, 0.3011, 0.0046], ["Si", 0.266, 0.9844, 0.0006], ["Si", 0.9516, 0.797, 0.9943], ["Si", 0.2615, 0.4915, 0.9944], ["Si", 0.5571, 0.2086, 0.999], ["Si", 0.7546, 0.0035, 0.011], ["Si", 0.489, 0.7955, 0.0002], ["Si", 0.7428, 0.4959, 0.9951], ["O", 0.8747, 0.3678, 0.5366], ["O", 0.0437, 0.5012, 0.9184], ["O", 0.1161, 0.3501, 0.6665], ["O", 0.3223, 0.5537, 0.7667], ["O", 0.75, 0.3604, 0.7283], ["O", 0.6915, 0.8096, 0.5569], ["O", 0.5946, 0.7574, 0.6691], ["Si", 0.6257, 0.6349, 0.4749], ["O", 0.7991, 0.2204, 0.5955], ["O", 0.4558, 0.7181, 0.7488], ["Si", 0.8128, 0.1232, 0.6324], ["O", 0.1557, 0.0382, 0.8804], ["O", 0.7015, 0.8372, 0.7469], ["O", 0.945, 0.7963, 0.7472], ["Al", 0.6946, 0.7752, 0.8401], ["Al", 0.5664, 0.4973, 0.5518], ["Al", 0.6469, 0.4445, 0.6291], ["O", 0.6532, 0.6555, 0.8813], ["Si", 0.5592, 0.8274, 0.76], ["O", 0.848, 0.9081, 0.9868], ["O", 0.725, 0.4072, 0.8502], ["O", 0.6677, 0.3929, 0.5773], ["O", 0.7149, 0.9304, 0.8499], ["O", 0.6702, 0.2155, 0.523], ["Si", 0.4159, 0.0513, 0.8833], ["Al", 0.8211, 0.4846, 0.709], ["O", 0.2338, 0.1692, 0.4562], ["Si", 0.4329, 0.319, 0.6697], ["Si", 0.3673, 0.8958, 0.5694], ["Al", 0.9944, 0.789, 0.6286], ["O", 0.0937, 0.6763, 0.6396], ["O", 0.5273, 0.5391, 0.6084], ["O", 0.2124, 0.8141, 0.7351], ["O", 0.5602, 0.0819, 0.8854], ["O", 0.1127, 0.2773, 0.8933], ["O", 0.4667, 0.3912, 0.882], ["O", 0.3971, 0.9556, 0.6707], ["O", 0.4429, 0.6649, 0.9124], ["Al", 0.1793, 0.1375, 0.9211], ["Si", 0.6069, 0.8691, 0.5215], ["O", 0.053, 0.7417, 0.5126], ["O", 0.3928, 0.3232, 0.789], ["Al", 0.3771, 0.414, 0.837], ["O", 0.7536, 0.5241, 0.658], ["O", 0.5242, 0.5509, 0.4522], ["O", 0.0891, 0.5004, 0.5205], ["O", 0.1801, 0.3706, 0.7445], ["O", 0.1906, 0.0552, 0.9654], ["O", 0.3764, 0.8872, 0.9854], ["O", 0.5896, 0.1153, 0.809], ["Al", 0.1046, 0.1179, 0.4848], ["O", 0.0397, 0.2696, 0.9608], ["O", 0.861, 0.3987, 0.9866], ["O", 0.1018, 0.0197, 0.7236], ["O", 0.1808, 0.6035, 0.9782], ["O", 0.6567, 0.0975, 0.9881], ["Si", 0.8133, 0.7431, 0.7587], ["O", 0.784, 0.6418, 0.721], ["O", 0.538, 0.2739, 0.9558], ["O", 0.3701, 0.3624, 0.6277], ["O", 0.1473, 0.1913, 0.8178], ["O", 0.8359, 0.753, 0.6315], ["O", 0.387, 0.9068, 0.8926], ["Si", 0.7602, 0.291, 0.5541], ["O", 0.0043, 0.0579, 0.4494], ["O", 0.525, 0.0717, 0.4598], ["O", 0.4957, 0.9485, 0.7458], ["O", 0.7363, 0.1778, 0.4504], ["O", 0.1773, 0.1174, 0.6413], ["Si", 0.0291, 0.3649, 0.5353], ["O", 0.3466, 0.1651, 0.9115], ["Si", 0.2246, 0.6277, 0.6511], ["Al", 0.6677, 0.2482, 0.706], ["Al", 0.0599, 0.8573, 0.7202], ["O", 0.231, 0.8372, 0.5586], ["O", 0.219, 0.6719, 0.4624], ["Al", 0.4497, 0.0613, 0.7108], ["O", 0.6544, 0.565, 0.5168], ["O", 0.2173, 0.414, 0.8392], ["O", 0.8722, 0.3728, 0.4274], ["Al", 0.7334, 0.6883, 0.6685], ["Si", 0.1085, 0.3129, 0.8427], ["O", 0.6907, 0.9849, 0.5055], ["Si", 0.6652, 0.0716, 0.8486], ["Si", 0.0103, 0.361, 0.922], ["O", 0.3412, 0.7219, 0.8401], ["O", 0.0064, 0.5702, 0.4516], ["O", 0.4252, 0.8036, 0.6023], ["O", 0.8716, 0.8645, 0.4254], ["Si", 0.5859, 0.6628, 0.9288], ["O", 0.2086, 0.7309, 0.9057], ["O", 0.3952, 0.3924, 0.7102], ["O", 0.1824, 0.9547, 0.8035], ["O", 0.3345, 0.1, 0.7496], ["O", 0.5594, 0.7793, 0.8083], ["Al", 0.4143, 0.3156, 0.9279], ["Al", 0.104, 0.6465, 0.9343], ["O", 0.0956, 0.9949, 0.5207], ["O", 0.5871, 0.775, 0.961], ["Si", 0.2021, 0.0623, 0.8353], ["Al", 0.3304, 0.0677, 0.6367], ["Al", 0.0837, 0.2537, 0.6266], ["O", 0.4942, 0.5262, 0.8233], ["O", 0.2022, 0.5562, 0.6958], ["Al", 0.6006, 0.4924, 0.8628], ["O", 0.0733, 0.3291, 0.5814], ["O", 0.875, 0.3244, 0.9063], ["Al", 0.4551, 0.8088, 0.6531], ["Al", 0.3067, 0.6784, 0.7275], ["O", 0.7312, 0.144, 0.6722], ["O", 0.7964, 0.7036, 0.8054], ["O", 0.5817, 0.3389, 0.6642], ["O", 0.3761, 0.3652, 0.4307], ["Si", 0.6516, 0.1142, 0.4844], ["Si", 0.3871, 0.4806, 0.5978], ["O", 0.7437, 0.6587, 0.4463], ["O", 0.3346, 0.709, 0.673], ["O", 0.977, 0.4847, 0.7155], ["O", 0.7795, 0.1688, 0.8542], ["O", 0.7953, 0.9913, 0.6135], ["Si", 0.1086, 0.4336, 0.7058], ["O", 0.4689, 0.9107, 0.5337], ["O", 0.406, 0.1739, 0.6695], ["O", 0.5447, 0.1826, 0.7322], ["O", 0.6567, 0.5478, 0.9532], ["O", 0.312, 0.3979, 0.9585], ["O", 0.2756, 0.5671, 0.6103], ["O", 0.5781, 0.772, 0.4853], ["O", 0.0611, 0.2569, 0.5052], ["Al", 0.4336, 0.6624, 0.8028], ["O", 0.9827, 0.8506, 0.5783], ["Al", 0.8066, 0.8559, 0.5882], ["Si", 0.8311, 0.3084, 0.8593], ["Al", 0.0641, 0.0511, 0.6724], ["O", 0.9628, 0.3393, 0.8345], ["Si", 0.3219, 0.4069, 0.7534], ["Si", 0.3404, 0.7587, 0.8878], ["Si", 0.0956, 0.6179, 0.4879], ["Al", 0.2309, 0.978, 0.7549], ["O", 0.0276, 0.8936, 0.6675], ["O", 0.9856, 0.7429, 0.9506], ["O", 0.3522, 0.0334, 0.5874], ["O", 0.3576, 0.0881, 0.8372], ["O", 0.3684, 0.8719, 0.4356], ["O", 0.9582, 0.1513, 0.6474], ["Al", 0.461, 0.1609, 0.7824], ["O", 0.4114, 0.4556, 0.5506], ["Si", 0.0937, 0.8614, 0.5398]]}, "structure_after_r2scan": {"lattice_angstrom": [[10.88, 0.0, 0.0], [0.0, 10.88, 0.0], [0.0, 0.0, 32.838]], "sites_fractional": [["Si", 0.969, 0.9785, 0.411], ["Si", 0.277, 0.2591, 0.4178], ["Si", 0.97, 0.4814, 0.4112], ["Si", 0.2721, 0.7604, 0.4212], ["Si", 0.4695, 0.9835, 0.4198], ["Si", 0.7808, 0.2631, 0.4102], ["Si", 0.4722, 0.4752, 0.4128], ["Si", 0.7807, 0.7597, 0.4095], ["Si", 0.1273, 0.3701, 0.3777], ["Si", 0.3746, 0.1211, 0.3735], ["Si", 0.1268, 0.8686, 0.3778], ["Si", 0.3704, 0.624, 0.3741], ["Si", 0.624, 0.3702, 0.3748], ["Si", 0.8754, 0.1204, 0.3676], ["Si", 0.6199, 0.8737, 0.3785], ["Si", 0.8769, 0.6209, 0.3667], ["Si", 0.0054, 0.2511, 0.3313], ["Si", 0.2463, 0.9964, 0.3329], ["Si", 0.0069, 0.7511, 0.3308], ["Si", 0.2444, 0.4983, 0.3327], ["Si", 0.5008, 0.2461, 0.3318], ["Si", 0.7406, 0.9958, 0.3315], ["Si", 0.5, 0.7495, 0.3331], ["Si", 0.7432, 0.4959, 0.3304], ["Si", 0.125, 0.125, 0.2899], ["Si", 0.375, 0.375, 0.2899], ["Si", 0.125, 0.625, 0.2899], ["Si", 0.375, 0.875, 0.2899], ["Si", 0.625, 0.125, 0.2899], ["Si", 0.875, 0.375, 0.2899], ["Si", 0.625, 0.625, 0.2899], ["Si", 0.875, 0.875, 0.2899], ["Si", 0.0, 0.0, 0.2485], ["Si", 0.25, 0.25, 0.2485], ["Si", 0.0, 0.5, 0.2485], ["Si", 0.25, 0.75, 0.2485], ["Si", 0.5, 0.0, 0.2485], ["Si", 0.75, 0.25, 0.2485], ["Si", 0.5, 0.5, 0.2485], ["Si", 0.75, 0.75, 0.2485], ["Si", 0.125, 0.375, 0.2071], ["Si", 0.375, 0.125, 0.2071], ["Si", 0.125, 0.875, 0.2071], ["Si", 0.375, 0.625, 0.2071], ["Si", 0.625, 0.375, 0.2071], ["Si", 0.875, 0.125, 0.2071], ["Si", 0.625, 0.875, 0.2071], ["Si", 0.875, 0.625, 0.2071], ["Si", 0.0, 0.25, 0.1657], ["Si", 0.25, 0.0, 0.1657], ["Si", 0.0, 0.75, 0.1657], ["Si", 0.25, 0.5, 0.1657], ["Si", 0.5, 0.25, 0.1657], ["Si", 0.75, 0.0, 0.1657], ["Si", 0.5, 0.75, 0.1657], ["Si", 0.75, 0.5, 0.1657], ["Si", 0.125, 0.125, 0.1242], ["Si", 0.375, 0.375, 0.1242], ["Si", 0.125, 0.625, 0.1242], ["Si", 0.375, 0.875, 0.1242], ["Si", 0.625, 0.125, 0.1242], ["Si", 0.875, 0.375, 0.1242], ["Si", 0.625, 0.625, 0.1242], ["Si", 0.875, 0.875, 0.1242], ["Si", 0.0067, 0.9997, 0.0824], ["Si", 0.2514, 0.2494, 0.0811], ["Si", 0.995, 0.5097, 0.0806], ["Si", 0.2503, 0.7437, 0.0792], ["Si", 0.4938, 0.007, 0.0851], ["Si", 0.7528, 0.2523, 0.0841], ["Si", 0.5032, 0.4985, 0.0811], ["Si", 0.7476, 0.7475, 0.0837], ["Si", 0.1291, 0.3848, 0.0417], ["Si", 0.3824, 0.1261, 0.0382], ["Si", 0.1181, 0.8697, 0.0376], ["Si", 0.3881, 0.6216, 0.0357], ["Si", 0.6289, 0.3686, 0.0402], ["Si", 0.8841, 0.1347, 0.0436], ["Si", 0.6215, 0.8808, 0.0483], ["Si", 0.8625, 0.6363, 0.0357], ["Si", 0.9711, 0.2944, 0.0039], ["Si", 0.267, 0.981, 0.0013], ["Si", 0.9497, 0.7954, 0.9943], ["Si", 0.2599, 0.4906, 0.9951], ["Si", 0.5559, 0.2057, 0.9989], ["Si", 0.7532, 0.0017, 0.0108], ["Si", 0.4889, 0.7932, 0.001], ["Si", 0.7473, 0.4906, 0.9954], ["O", 0.8732, 0.3745, 0.5356], ["O", 0.0418, 0.4994, 0.9181], ["O", 0.1228, 0.3492, 0.6654], ["O", 0.3226, 0.5536, 0.7644], ["O", 0.7427, 0.3625, 0.7259], ["O", 0.6861, 0.8162, 0.5568], ["O", 0.5985, 0.7613, 0.6657], ["Si", 0.6265, 0.6404, 0.474], ["O", 0.7945, 0.2199, 0.5917], ["O", 0.4497, 0.7248, 0.7498], ["Si", 0.8116, 0.1279, 0.6297], ["O", 0.148, 0.0403, 0.8809], ["O", 0.6963, 0.8357, 0.7457], ["O", 0.94, 0.7999, 0.7447], ["Al", 0.6957, 0.773, 0.8402], ["Al", 0.5599, 0.4996, 0.5499], ["Al", 0.6405, 0.4457, 0.6274], ["O", 0.6529, 0.6534, 0.8807], ["Si", 0.5563, 0.83, 0.7613], ["O", 0.8459, 0.9061, 0.9861], ["O", 0.7213, 0.406, 0.8492], ["O", 0.6641, 0.3971, 0.5758], ["O", 0.7106, 0.9304, 0.8477], ["O", 0.6648, 0.226, 0.5202], ["Si", 0.4099, 0.0497, 0.8837], ["Al", 0.8155, 0.4853, 0.7068], ["O", 0.2361, 0.1767, 0.4563], ["Si", 0.4255, 0.3168, 0.6672], ["Si", 0.3606, 0.8927, 0.5682], ["Al", 0.9949, 0.7984, 0.626], ["O", 0.1072, 0.7021, 0.6397], ["O", 0.5185, 0.5375, 0.6078], ["O", 0.2068, 0.8178, 0.7329], ["O", 0.555, 0.0785, 0.8846], ["O", 0.1099, 0.2789, 0.8914], ["O", 0.463, 0.3878, 0.8814], ["O", 0.3971, 0.9523, 0.6703], ["O", 0.4445, 0.6618, 0.9116], ["Al", 0.1718, 0.138, 0.9227], ["Si", 0.6033, 0.8744, 0.5205], ["O", 0.0489, 0.7457, 0.5094], ["O", 0.3893, 0.322, 0.787], ["Al", 0.3739, 0.4104, 0.8363], ["O", 0.749, 0.5246, 0.6558], ["O", 0.5264, 0.5539, 0.4519], ["O", 0.0885, 0.5063, 0.5195], ["O", 0.1741, 0.375, 0.7438], ["O", 0.1931, 0.0504, 0.9652], ["O", 0.3767, 0.8835, 0.9851], ["O", 0.5851, 0.1197, 0.8089], ["Al", 0.1062, 0.1238, 0.483], ["O", 0.0412, 0.2608, 0.9586], ["O", 0.8663, 0.3944, 0.9845], ["O", 0.0944, 0.023, 0.7226], ["O", 0.1759, 0.6005, 0.9789], ["O", 0.6547, 0.0944, 0.9873], ["Si", 0.8099, 0.7437, 0.7569], ["O", 0.7833, 0.6432, 0.7186], ["O", 0.5351, 0.2698, 0.9553], ["O", 0.3642, 0.3552, 0.6244], ["O", 0.143, 0.1892, 0.8169], ["O", 0.8392, 0.7525, 0.6288], ["O", 0.3822, 0.9047, 0.8927], ["Si", 0.7569, 0.2972, 0.5514], ["O", 0.0048, 0.0637, 0.4484], ["O", 0.5224, 0.0733, 0.4587], ["O", 0.4966, 0.9541, 0.7479], ["O", 0.7372, 0.1779, 0.4492], ["O", 0.1742, 0.1182, 0.6407], ["Si", 0.0283, 0.3716, 0.5339], ["O", 0.3416, 0.1642, 0.9111], ["Si", 0.2273, 0.6316, 0.651], ["Al", 0.661, 0.2502, 0.7036], ["Al", 0.0546, 0.8605, 0.7173], ["O", 0.2261, 0.8348, 0.5562], ["O", 0.2201, 0.676, 0.4614], ["Al", 0.4473, 0.0587, 0.7103], ["O", 0.6508, 0.5735, 0.5172], ["O", 0.2139, 0.4119, 0.8361], ["O", 0.8724, 0.3739, 0.4269], ["Al", 0.7355, 0.6895, 0.6656], ["Si", 0.1043, 0.3117, 0.8414], ["O", 0.6849, 0.994, 0.5067], ["Si", 0.6604, 0.0715, 0.8482], ["Si", 0.0081, 0.3592, 0.9215], ["O", 0.3403, 0.7211, 0.8401], ["O", 0.0076, 0.5694, 0.45], ["O", 0.4126, 0.799, 0.6019], ["O", 0.8737, 0.8677, 0.4263], ["Si", 0.5869, 0.6599, 0.9294], ["O", 0.2081, 0.7247, 0.9059], ["O", 0.3852, 0.3895, 0.7076], ["O", 0.1756, 0.9552, 0.8032], ["O", 0.3301, 0.0989, 0.748], ["O", 0.56, 0.7755, 0.8085], ["Al", 0.4106, 0.3137, 0.9285], ["Al", 0.1015, 0.6441, 0.9351], ["O", 0.0968, 0.9996, 0.5193], ["O", 0.5856, 0.7725, 0.961], ["Si", 0.1962, 0.061, 0.8359], ["Al", 0.3264, 0.0641, 0.6364], ["Al", 0.0857, 0.2577, 0.6246], ["O", 0.4909, 0.5233, 0.8227], ["O", 0.1931, 0.5619, 0.6949], ["Al", 0.5961, 0.4895, 0.863], ["O", 0.0702, 0.3392, 0.581], ["O", 0.8733, 0.3229, 0.9051], ["Al", 0.4553, 0.8062, 0.6517], ["Al", 0.3034, 0.6822, 0.7276], ["O", 0.7274, 0.1513, 0.6686], ["O", 0.7948, 0.7041, 0.8036], ["O", 0.5738, 0.3405, 0.6624], ["O", 0.3774, 0.3694, 0.4307], ["Si", 0.6479, 0.1192, 0.4824], ["Si", 0.38, 0.4775, 0.5962], ["O", 0.7477, 0.6633, 0.4472], ["O", 0.3432, 0.7015, 0.6737], ["O", 0.9713, 0.4796, 0.7113], ["O", 0.7757, 0.1677, 0.8537], ["O", 0.8009, 0.9921, 0.6133], ["Si", 0.1065, 0.4347, 0.704], ["O", 0.4641, 0.9089, 0.5335], ["O", 0.403, 0.1709, 0.6684], ["O", 0.5426, 0.1807, 0.7307], ["O", 0.6594, 0.5445, 0.9526], ["O", 0.3094, 0.3989, 0.9581], ["O", 0.2685, 0.5612, 0.611], ["O", 0.5791, 0.7785, 0.484], ["O", 0.0608, 0.2595, 0.5059], ["Al", 0.4322, 0.6614, 0.8032], ["O", 0.9802, 0.854, 0.5753], ["Al", 0.8067, 0.859, 0.5859], ["Si", 0.8279, 0.3075, 0.8585], ["Al", 0.0571, 0.0596, 0.6718], ["O", 0.9583, 0.3373, 0.8327], ["Si", 0.3175, 0.4064, 0.7519], ["Si", 0.3394, 0.7554, 0.8883], ["Si", 0.0959, 0.6215, 0.4853], ["Al", 0.2211, 0.9824, 0.7546], ["O", 0.0159, 0.9044, 0.6657], ["O", 0.984, 0.7428, 0.95], ["O", 0.3448, 0.0289, 0.5872], ["O", 0.3515, 0.0843, 0.8373], ["O", 0.3685, 0.8748, 0.4349], ["O", 0.9554, 0.1612, 0.6455], ["Al", 0.4584, 0.159, 0.7808], ["O", 0.4051, 0.4574, 0.5489], ["Si", 0.0912, 0.8641, 0.5363]]}, "definitions": "The barrier for holes is the channel's valence edge less the insulator's, and that for electrons is the insulator's conduction edge less the channel's. By our own rule, the glass's valence edge passes over one filled level for every 20 anions, which in oxides usually puts it 0.2 to 0.7 eV under the highest, and with nitrogen can put it further. Its conduction edge passes over up to as many empty levels that are spread over fewer than ten atoms.", "run_times": ["r²SCAN and HSE06 on the channel's crystal in our DFT code (8 atoms): 26 s on 16 vCPUs (Intel Xeon).", "melt, quench and vibrations of the glass with PET-MAD, 6 runs (121 atoms): 1,973 to 2,787 s each on 4 vCPUs (AMD EPYC).", "r²SCAN relaxation of the glass in our DFT code, 6 runs (121 atoms): 88 to 274 s each on 16 vCPUs (AMD EPYC).", "levels of the glass in our DFT code, once with HSE06 and twice with dielectric-dependent PBE0, 6 runs (121 atoms): 221 to 248 s each on 16 vCPUs (AMD EPYC).", "melt and quench of the insulator on the channel with PET-MAD, 10 runs (236 atoms): 491 to 3,204 s each on 16 vCPUs (AMD EPYC, Intel Xeon).", "r²SCAN relaxation of the stack in our DFT code, 10 runs (236 atoms): 77 to 493 s each on 16 vCPUs (AMD EPYC, Intel Xeon)."]}